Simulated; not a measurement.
{"formula": "K3Lu(PO4)2", "space_group": "P2_1/m", "property": "lattice thermal conductivity", "of": {"temperature_K": 300}, "method": {"name": "the phonons' Boltzmann equation with three-phonon, four-phonon and isotope scattering, and wave-like tunnelling between branches, on forces from r²SCAN", "program": "The DFT code, and phono3py 4.13, with our own scripts for the force constants, the four-phonon rates and the isotopes' scattering", "known_error": "In our test of r²SCAN near 300 K on 44 crystals that are bonded in three dimensions, it lay typically 13% above single crystals' measured values and 50% above polycrystals', and one in ten was off by a factor of 2. Our first tests had four-phonon rates from the quartic constants alone. With this record's method, on r²SCAN's or r²SCAN+rVV10's forces from the DFT code, 68 crystals' conductivities near 300 K lay a median of 12% above their measured values, and missed them by a factor of 1.3 on average. Most of those have no molecular ion."}, "notes": ["The crystal is taken as perfectly ordered, and any mixing of its elements on one kind of site, as in a solid solution, would usually lower the conductivity, and greatly if their masses differ widely.", "The conductivity is a mean over directions, for the perfect lattice as it is at 0 K, whether or not that survives to this temperature.", "The force constants were fitted to the forces in 70 randomly displaced supercells, with Born charges found by perturbation theory with r²SCAN.", "The strongest bonds set the cubic forces' share, which says little of a loosely held atom.", "The carriers' medians are weighted by the heat that each mode carries, and that of the free path needn't be the product of the other two. These medians follow whichever modes still carry the heat, so more scattering can raise them.", "The carriers' speed along a direction is only its part that way, and the figures that name no direction are of the mean.", "Branches are counted from the lowest at each wavevector.", "The phonons' mesh has 225 wavevectors, and a listed mode's share of the heat is that of all its equivalent wavevectors together. The modes nearest Γ also stand for the longer waves that the mesh misses, so their shares, and those of the lowest frequencies, depend on the mesh.", "Tunnelling between branches is in the conductivity, and is left out of the shares of the heat and of the medians.", "An element's sites are numbered in the order in which the structure lists them.", "Wavevectors q are in the reciprocal axes of the conventional cell.", "The remaining notes are on the crystal's structure and ground state.", "The gap in r²SCAN is typically 20 to 30% too narrow, by our tests."], "values": {"conductivity_W_per_m_K": 1.2, "conductivity_by_axis_W_per_m_K": {"a": 0.78, "b": 1.7, "c": 1.1}, "isotopically_pure_conductivity_W_per_m_K": 1.2, "conductivity_in_100_nm_grains_W_per_m_K": 1.0, "conductivity_by_axis_within_one_100_nm_grain_W_per_m_K": {"a": 0.71, "b": 1.4, "c": 0.98}, "frequency_below_which_heat_is_carried_in_100_nm_grains_cm-1": {"50%": 51, "90%": 262}, "percent_of_heat_by_the_lowest_three_branches_in_100_nm_grains": 60, "lattice_thermal_diffusivity_mm2_per_s": 0.58, "isochoric_heat_capacity_MJ_per_m3_K": 2.08, "heat_carriers": {"median_free_path_nm": 12, "median_speed_km_per_s": 2.5, "median_lifetime_ps": 3.5, "percent_of_heat_capacity_that_carries_half_the_heat": 0.54}, "heat_carriers_along_the_best_direction": {"median_speed_km_per_s": 2.1, "median_lifetime_ps": 3.4, "percent_of_heat_capacity_that_carries_half_the_heat": 0.39}, "heat_carriers_along_the_worst_direction": {"median_speed_km_per_s": 1.5, "median_lifetime_ps": 3.9, "percent_of_heat_capacity_that_carries_half_the_heat": 0.37}, "frequency_below_which_heat_is_carried_cm-1": {"50%": 47, "90%": 232}, "percent_of_heat_by_frequency_cm-1": {"0 to 100": 76, "100 to 200": 12, "200 to 300": 5, "300 to 400": 0, "400 to 500": 1, "500 to 600": 1, "over 600": 4}, "percent_of_heat_by_branch": {"1": 18, "2": 30, "3": 18, "4": 2, "5": 1, "6": 1, "7 to 84": 29}, "modes_that_carry_the_most_heat": [{"branch": 2, "at": "q = (0, 1/9, 0)", "equivalent_wavevectors": 2, "frequency_cm-1": 23, "speed_km_per_s": 3.6, "lifetime_ps": 30, "percent_of_heat": 6.0}, {"branch": 3, "at": "q = (0, 1/9, 0)", "equivalent_wavevectors": 2, "frequency_cm-1": 40, "speed_km_per_s": 5.8, "lifetime_ps": 10, "percent_of_heat": 5.3}, {"branch": 2, "at": "q = (0, 0, 1/5)", "equivalent_wavevectors": 2, "frequency_cm-1": 23, "speed_km_per_s": 3.2, "lifetime_ps": 23, "percent_of_heat": 4.1}, {"branch": 2, "at": "q = (0, 1/9, 1/5)", "equivalent_wavevectors": 4, "frequency_cm-1": 33, "speed_km_per_s": 3.3, "lifetime_ps": 11, "percent_of_heat": 3.6}, {"branch": 3, "at": "q = (1/5, 1/9, 0)", "equivalent_wavevectors": 4, "frequency_cm-1": 50, "speed_km_per_s": 4.6, "lifetime_ps": 3.5, "percent_of_heat": 2.5}, {"branch": 3, "at": "q = (0, 0, 1/5)", "equivalent_wavevectors": 2, "frequency_cm-1": 36, "speed_km_per_s": 4.3, "lifetime_ps": 6.9, "percent_of_heat": 2.3}, {"branch": 2, "at": "q = (1/5, 1/9, 0)", "equivalent_wavevectors": 4, "frequency_cm-1": 32, "speed_km_per_s": 2.9, "lifetime_ps": 7.0, "percent_of_heat": 2.0}, {"branch": 1, "at": "q = (1/5, 0, 0)", "equivalent_wavevectors": 2, "frequency_cm-1": 22, "speed_km_per_s": 2.5, "lifetime_ps": 13, "percent_of_heat": 1.9}], "heat_capacity_weighted_anharmonic_linewidth_percent_of_frequency": 3.3, "cubic_forces_at_classical_thermal_displacements_percent_of_harmonic": 14, "four_phonon_percent_of_heat_carrying_phonons_scattering": 13, "tunnelling_percent_of_conductivity": 25}, "structure": {"cell": {"a": 7.679, "b": 5.605, "c": 9.391, "beta": 92.07}, "sites": [["K", "2e", 0.0012, 0.25, 0.2048], ["K", "2e", 0.2801, 0.25, 0.9223], ["K", "2e", 0.8128, 0.25, 0.5775], ["Lu", "2e", 0.5246, 0.25, 0.2657], ["P", "2e", 0.2825, 0.25, 0.571], ["P", "2e", 0.7275, 0.25, 0.9021], ["O", "2e", 0.1232, 0.25, 0.4705], ["O", "2e", 0.4482, 0.25, 0.4835], ["O", "2e", 0.6645, 0.25, 0.0571], ["O", "2e", 0.9257, 0.25, 0.8994], ["O", "4f", 0.2828, 0.0262, 0.6693], ["O", "4f", 0.3454, 0.5241, 0.1749]], "relaxed_in": "r²SCAN", "starting_structure": "a calculated one from the Materials Project"}, "ground_state": {"method": "r²SCAN", "program": "dft", "energy_above_hull_meV_per_atom": 0, "magnetic_order": "none"}, "notes_on_the_results": {"notes": ["The isotopes' scattering is by Tamura's formula, with each atom's density of modes from our own sum over 11,904 wavevectors, in place of phono3py's widths.", "The four-phonon rates are our own sum of the golden rule. Beside the quartic constants, their amplitude has the cubic ones in second order, which cancel much of the quartic term where stiff bonds swing.", "Resonances, which the three-phonon rates already count, are subtracted from the four-phonon ones, and a rate that then falls below zero is set to zero.", "The conductivity would be 12% higher without four-phonon scattering, and unchanged in the relaxation-time approximation.", "Our own correction for the longest sound waves, which phono3py's mesh samples poorly, gives 13% of the conductivity.", "The grains' walls are taken to scatter every phonon. The conductivity in grains includes 0.30 W/(m K) of tunnelling, which was calculated again with the walls' scattering added to the modes' widths. The values by axis within one grain include tunnelling.", "Tunnelling isn't calculated again for the mean values without four-phonon scattering and with one isotope of each element, but is held at 0.30 W/(m K).", "By the fitted force constants, the lowest optical mode at Γ is 60 cm⁻¹, with 43% of its kinetic energy on K (27% on K3 and 12% on K1), 32% on O (13% on O1) and 22% on Lu; and the lowest mode of the waves that double the cell, at q = (1/2, 0, 0), is 40 cm⁻¹, moving the atoms mostly along b, with 46% of its kinetic energy on Lu, 27% on O (11% on O6), 14% on K and 13% on P. A mode can be low because its atoms are heavy, so these shares needn't show which atom is held most loosely.", "A separate calculation of its harmonic spectrum, by frozen waves, found no imaginary mode at its own wavevectors."]}, "run_times": {"this_property": ["Drawing of randomly displaced supercells: 2 s on 4 vCPUs (AMD EPYC).", "r²SCAN single point, 74 runs: from 6 s (84 atoms, 4 k-points) to 39 s (140 atoms, 6 k-points) on 16 vCPUs (AMD EPYC), summing to 23 min.", "r²SCAN DFPT permittivity and Born charges with their ground state (28 atoms, 24 k-points, further k-points of its own for the field's response): 23 s on 16 vCPUs (AMD EPYC).", "phono3py and our own script, phonon Boltzmann transport with three-phonon scattering and randomly sampled four-phonon processes, after a fit of force constants to given forces (28 atoms, 225 three-phonon q-points): 13 min on 16 vCPUs (AMD EPYC).", "Together these used 9.8 vCPU-hours."]}}